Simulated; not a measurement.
{"formula": "La2Zr3Sn4", "space_group": "P2_1/c", "property": "relaxed structure and formation energy", "method": {"name": "r²SCAN", "program": "dft", "known_error": "On alloys and other crystals with few anions or none in our tests, it missed measured formation enthalpies by 0.05 eV per atom and volumes by 1.5% on average. Its competing phases and elements may have used any of our builds. Put on one zero, their energies agreed within 0.13 meV per atom in nine of ten, but about one magnetic run in fifty ended in another state."}, "notes": ["A learned potential took the relaxation's first steps, and DFT finished it. No distortion of lower symmetry was looked for, except any that an order of spins or orbitals brings, so the crystal may be unstable against one.", "The values with spin–orbit coupling rest on a further run, with no atom moved and the spins started along c. All the others leave it out.", "The hull is built from a list of measured and predicted phases of these elements, in the same method. Most of those were relaxed by a learned potential and then loosely by DFT, which in a few left the potential's cell as it was.", "In our tests the cohesive energies of 22 transition metals missed by 0.4 eV per atom on average, and a compound carries its elements' errors in proportion.", "The states at the Fermi level are averaged over about 0.1 eV.", "A label such as Zr1 counts that element's sites, in the structure's order.", "Our list of phases has no other structure of this formula, so none was compared.", "r²SCAN puts grey tin, the reference for Sn, about 0.1 eV per atom too far below white tin, the metal (against the real difference in Mehl et al., arXiv:2010.07168). So a metal's formation energy can be about 0.1 eV too high for each Sn atom, as our fit to measured intermetallics also finds, with a wide scatter. That changes its energy above the hull only where elemental Sn is a competing phase."], "caution": "Some of these results are doubtful; see the notes after them.", "structure": {"cell": {"a": 8.02, "b": 8.011, "c": 7.894, "beta": 110}, "sites": [["La", "4e", 0.3133, 0.1688, 0.4416], ["Zr", "2a", 0, 0, 0], ["Zr", "4e", 0.2444, 0.6675, 0.2521], ["Sn", "4e", 0.0053, 0.1356, 0.6386], ["Sn", "4e", 0.4108, 0.5434, 0.6415]], "relaxed_in": "r²SCAN", "before_relaxation": {"source": "a guess, made by putting other elements into another crystal's structure, and relaxing or resizing it with learned potentials", "space_group": "P2_1/c", "cell": {"a": 8.016, "b": 8.03, "c": 7.884, "beta": 109.36}, "sites": [["La", "4e", 0.3139, 0.1693, 0.4394], ["Zr", "2a", 0, 0, 0], ["Zr", "4e", 0.2441, 0.6662, 0.2515], ["Sn", "4e", 0.0048, 0.1364, 0.6388], ["Sn", "4e", 0.4086, 0.5441, 0.6389]]}}, "values": {"formation_energy_eV_per_atom": -0.779, "energy_above_hull_meV_per_atom": 0, "cohesive_energy_eV_per_atom": 5.0, "band_gap_eV": 0.0, "states_at_fermi_level_per_eV_per_atom": 0.68, "unenhanced_sommerfeld_coefficient_mJ_per_K2_per_mol_of_atoms": 1.6, "density_g_per_cm3": 7.15, "volume_Å3_per_atom": 26.48, "magnetic_order": "ferromagnetic", "kind_of_order_is_decided_in_this_method": true, "net_moment_μB_per_formula_unit": 1.65, "formation_energy_with_spin_orbit_eV_per_atom": -0.782, "band_gap_with_spin_orbit_eV": 0.0, "states_at_fermi_level_with_spin_orbit_per_eV_per_atom": 0.69, "dimensions_of_bonding": 3, "is_polar": false, "nearest_neighbours_Å": {"Zr–Sn": 2.9, "La–Sn": 3.2}, "neighbours": {"La": "7 Sn at 3.20 to 3.43 Å, 4 Zr (2 at 3.78, 1 at 3.79 and 1 at 3.81 Å) and 1 La at 3.90 Å", "Zr1": "6 Sn (2 at 3.07, 2 at 3.11 and 2 at 3.12 Å), 4 Zr (2 at 3.48 and 2 at 3.50 Å) and 4 La (2 at 3.78 and 2 at 3.79 Å)", "Zr2": "6 Sn at 2.90 to 3.10 Å, 2 Zr at 3.48 and 3.50 Å and 2 La at 3.78 and 3.81 Å", "Sn1": "5 Zr at 2.90 to 3.11 Å, 1 Sn at 3.06 Å and 3 La (1 at 3.20, 1 at 3.35 and 1 at 3.43 Å)", "Sn2": "4 Zr at 2.95 to 3.12 Å, 1 Sn at 3.12 Å and 4 La at 3.22 to 3.43 Å"}, "lowest_mixture_of_other_formulas": [{"formula": "LaSn", "space_group": "Cmcm", "share_of_atoms": 0.444, "formation_energy_eV_per_atom": -0.919, "structure_is_from": "the Materials Project"}, {"formula": "Zr5Sn3", "space_group": "P6_3/mcm", "share_of_atoms": 0.356, "formation_energy_eV_per_atom": -0.633, "structure_is_from": "the Materials Project"}, {"formula": "Zr5Sn4", "space_group": "P6_3/mcm", "share_of_atoms": 0.2, "formation_energy_eV_per_atom": -0.65, "structure_is_from": "the Materials Project"}], "energy_above_that_mixture_meV_per_atom": -15}, "notes_on_the_results": {"notes": ["The formation energy is relative to double hcp La, ω-Zr (lower in r²SCAN than its usual form) and grey Sn.", "The relaxed crystal is itself among the listed phases, one built by analogy with a form of Tb₂Zr₃Sn₄.", "DFT often gives a metal weak moments that the real one lacks, so this one's may not be real."]}, "run_times": {"relaxation_and_ground_state": ["The learned potential PET-MAD, first guess at the structure, which DFT may not use (18 atoms): 14 s on 4 vCPUs (AMD EPYC).", "r²SCAN single point (18 atoms, 3×3×3 k-mesh, spin-polarised): 52 s on 4 vCPUs (AMD EPYC).", "r²SCAN single point, 24 runs: from 9 s (18 atoms, 72 k-points, light settings) to 2.2 min (18 atoms, 72 k-points, spin-polarised, light settings) on 16 vCPUs, summing to 24 min.", "r²SCAN relaxation, 3 runs (spin-polarised): from 75 s (18 atoms, 90 k-points, 5 steps) to 3.2 min (36 atoms, 96 k-points, 5 steps) on 16 vCPUs (AMD EPYC), summing to 6.1 min.", "r²SCAN single point with band energies (18 atoms, 192 k-points, bands at 180 k-points, spin-polarised): 1.8 min on 16 vCPUs (AMD EPYC).", "r²SCAN single point with density of states (18 atoms, 40 k-points, 320-point k-mesh for the density of states, spin-polarised): 62 s on 16 vCPUs (AMD EPYC).", "r²SCAN+SOC single point with density of states (18 atoms, 40 k-points, 320-point k-mesh for the density of states): 3.4 min on 16 vCPUs (AMD EPYC).", "Together these used 9.7 vCPU-hours."]}}